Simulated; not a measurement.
{"formula": "RuPtSb6", "space_group": "C2/m", "property": "relaxed structure and formation energy", "method": {"name": "r²SCAN+rVV10", "program": "dft"}, "notes": ["A learned potential took the relaxation's first steps, and DFT finished it. No distortion of lower symmetry was looked for, except any that an order of spins or orbitals brings, so the crystal may be unstable against one.", "The values with spin–orbit coupling rest on a further run, with no atom moved. All the others leave it out.", "The hull is built from a list of measured and predicted phases of these elements, in the same method. Most of those were relaxed by a learned potential and then loosely by DFT, which in a few left the potential's cell as it was.", "In our tests the cohesive energies of 22 transition metals missed by 0.4 eV per atom on average, and a compound carries its elements' errors in proportion.", "A label such as Sb1 counts that element's sites, in the structure's order.", "The formation energy is relative to hcp Ru, fcc Pt and rhombohedral Sb.", "Our list of phases has no other structure of this formula, so none was compared."], "caution": "Some of these results are doubtful; see the notes after them.", "structure": {"cell": {"a": 13.167, "b": 9.325, "c": 9.321, "beta": 134.88}, "sites": [["Ru", "4e", 0.25, 0.25, 0], ["Pt", "4f", 0.25, 0.25, 0.5], ["Sb", "4i", 0.1527, 0, 0.5012], ["Sb", "4i", 0.168, 0, 0.8233], ["Sb", "8j", 0.0047, 0.3464, 0.6644], ["Sb", "8j", 0.1533, 0.1597, 0.1491]], "relaxed_in": "r²SCAN+rVV10", "before_relaxation": {"source": "a calculated one from the Alexandria database", "space_group": "C2/m", "cell": {"a": 13.308, "b": 9.418, "c": 9.417, "beta": 134.91}, "sites": [["Ru", "4e", 0.25, 0.25, 0], ["Pt", "4f", 0.25, 0.25, 0.5], ["Sb", "4i", 0.1518, 0, 0.4998], ["Sb", "4i", 0.1685, 0, 0.8248], ["Sb", "8j", 0.005, 0.3456, 0.6644], ["Sb", "8j", 0.154, 0.1595, 0.1496]]}}, "values": {"formation_energy_eV_per_atom": -0.343, "energy_above_hull_meV_per_atom": 0, "cohesive_energy_eV_per_atom": 4.04, "band_gap_eV": 0.0, "states_at_fermi_level_per_eV_per_atom": 0.003, "unenhanced_sommerfeld_coefficient_mJ_per_K2_per_mol_of_atoms": 0.007, "density_g_per_cm3": 8.41, "volume_Å3_per_atom": 25.34, "magnetic_order": "none", "formation_energy_with_spin_orbit_eV_per_atom": -0.335, "band_gap_with_spin_orbit_eV": 0.0, "states_at_fermi_level_with_spin_orbit_per_eV_per_atom": 0.003, "dimensions_of_bonding": 3, "is_polar": false, "nearest_neighbours_Å": {"Ru–Sb": 2.6, "Pt–Sb": 2.66}, "neighbours": {"Ru": "6 Sb (4 at 2.60 and 2 at 2.61 Å) [octahedron, angles 85 to 95°]", "Pt": "6 Sb (2 at 2.66 and 4 at 2.67 Å) [octahedron, angles 83 to 97°]", "Sb1": "2 Pt at 2.66 Å and 2 Sb at 2.86 and 2.99 Å", "Sb2": "2 Ru at 2.61 Å and 2 Sb at 2.86 and 2.99 Å", "Sb3": "1 Ru at 2.60 Å, 1 Pt at 2.67 Å and 2 Sb at 2.86 and 2.98 Å", "Sb4": "1 Ru at 2.60 Å, 1 Pt at 2.67 Å and 2 Sb at 2.86 and 2.98 Å"}, "lowest_mixture_of_other_formulas": [{"formula": "PtSb2", "space_group": "Pa-3", "share_of_atoms": 0.375, "formation_energy_eV_per_atom": -0.53, "structure_is_from": "the Materials Project"}, {"formula": "RuSb2", "space_group": "Pnnm", "share_of_atoms": 0.375, "formation_energy_eV_per_atom": -0.296, "structure_is_from": "the Materials Project"}, {"formula": "Sb", "share_of_atoms": 0.25}], "energy_above_that_mixture_meV_per_atom": -33}, "notes_on_the_results": {"notes": ["The states at the Fermi level are averaged over about 0.1 eV. The mesh of k-points doesn't resolve so few, so they and the Sommerfeld coefficient are only rough.", "The relaxed crystal is itself among the listed phases, one from Alexandria.", "No moments survive from a start with parallel spins.", "Any gap is under 0.05 eV, as the valence and conduction bands touch or nearly do.", "With spin–orbit coupling any gap is at most 0.02 eV.", "Its bands, in r²SCAN+rVV10, touch or overlap only slightly, and that functional can close a real gap."], "on_the_method": {"known_error": "On compounds with a large volume per atom in our tests, it missed measured formation enthalpies by 0.06 eV per atom and volumes by 1.7% on average. Its competing phases and elements may have used any of our builds. Put on one zero, their energies agreed within 0.13 meV per atom in nine of ten, but about one magnetic run in fifty ended in another state."}}, "run_times": {"relaxation_and_ground_state": ["The learned potential PET-MAD, first guess at the structure, which DFT may not use (16 atoms): 11 s on 4 vCPUs (AMD EPYC).", "r²SCAN+rVV10 single point, 4 runs (16 atoms): from 8 s (3×3×3 k-mesh, spin-polarised) to 18 s (6×6×6 k-mesh) on 16 vCPUs (AMD EPYC), summing to 50 s.", "r²SCAN+rVV10 relaxation (16 atoms, 105 k-points, 6 steps): 20 s on 16 vCPUs (AMD EPYC).", "r²SCAN+rVV10 single point with band energies, 3 runs (16 atoms, 105 k-points): from 13 s (bands at 24 k-points) to 33 s (bands at 172 k-points) on 16 vCPUs (AMD EPYC), summing to 61 s.", "r²SCAN+rVV10 single point with density of states (16 atoms, 60 k-points, 480-point k-mesh for the density of states): 28 s on 16 vCPUs (AMD EPYC).", "r²SCAN+rVV10+SOC single point with density of states (16 atoms, 60 k-points, 480-point k-mesh for the density of states): 16 min on 16 vCPUs (AMD EPYC).", "r²SCAN+rVV10+SOC single point with band energies (16 atoms, 60 k-points, bands at 13 k-points): 26 s on 16 vCPUs (AMD EPYC).", "Together these used 5.1 vCPU-hours."]}}